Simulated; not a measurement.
{"formula": "BaSr2GaO4F", "space_group": "I4/mcm", "property": "point defect", "of": {"defect": "La on Sr's site"}, "method": {"name": "r²SCAN supercell at one k-point, searched from several starting structures in PBEsol, corrected for its size, and set against HSE06's band edges", "program": "VASP 6.6.1, with our DFT code for the band edges and the permittivity, and pydefect 0.10.1 for the correction", "known_error": "Twenty donors' levels were 0.15 eV from measured ones on average, but the seven deeper than 0.1 eV were 0.4 off and the worst 1.4; formation energies were 0.5 eV off for Schottky and Frenkel pairs, nearly all in halides, and a like calculation of neutral oxygen vacancies was 0.8 eV off."}, "notes": ["Charges from +1 to −1 were calculated, in a supercell of 72 atoms whose images lie 9.8 Å apart. There, at one mean-value k-point, away from Γ, VASP relaxed eleven defect structures with PBEsol, and then, with r²SCAN, the best at each charge that the defect held. A relaxation stops, often at its first step in the second functional, once it is predicted to gain under 4 meV more in the first or 8 meV in the second, and that gain is counted. One that runs out of steps may have up to 50 meV left. The size correction (after Kumagai and Oba) uses a static permittivity of 13.5 to 14.7 by axis.", "Where La has a partly filled d or f shell, its levels are less sure, since r²SCAN misplaces such a shell.", "The remaining notes are on the crystal's structure and ground state.", "The gap in r²SCAN is typically 20 to 30% too narrow, by our tests."], "caution": "Some of these results are doubtful; see the notes after them.", "values": {"host_band_gap_eV": 5.73, "stable_charges": null, "transition_levels": [{"charges": "+1/0", "above_valence_band_eV": null, "below_conduction_band_eV": null}, {"charges": "0/-1", "above_valence_band_eV": null, "below_conduction_band_eV": null}], "formation_energy_with_fermi_level_at_valence_band_top_eV": {"+1": -3.05, "0": null, "-1": 7.31}, "formation_energy_with_fermi_level_in_mid_gap_eV": -0.18, "growth_for_these_energies": {"favours_the_defect": "most", "chemical_potentials_from_elements_at_0_K_eV": {"La": -3.51, "Sr": -2.4}, "in_equilibrium_with": ["solid BaF₂ from the Materials Project", "solid BaGa₄ from the Materials Project", "solid La₂O₃ from the Materials Project", "solid La₃GaO₆ from the Materials Project", "solid BaLaGaO₄ from the Materials Project"]}, "unpaired_electrons": {"+1": 0, "0": 1, "-1": 0}}, "structure": {"cell": {"a": 6.904, "c": 11.427}, "sites": [["Ba", "4a", 0, 0, 0.25], ["Sr", "8h", 0.1676, 0.6676, 0], ["Ga", "4b", 0, 0.5, 0.25], ["O", "16l", 0.1432, 0.6432, 0.3577], ["F", "4c", 0, 0, 0]], "relaxed_in": "r²SCAN", "starting_structure": "a calculated one from the Materials Cloud three-dimensional crystals database, as copied in the data set Massive Atomic Diversity"}, "ground_state": {"method": "r²SCAN", "program": "our DFT code", "energy_above_hull_meV_per_atom": 0, "magnetic_order": "none"}, "notes_on_the_results": {"notes": ["Aligned by the mean electrostatic potential, HSE06's valence-band top lies 0.79 eV below r²SCAN's, and its conduction-band bottom 0.20 eV above r²SCAN's, whose gap is 4.75 eV with the supercell's settings. Unless it is said below, a deep level stays put while those edges move, so its depth changes by that edge's shift.", "The charges' crossing (+1/−1) lies 5.18 eV above the valence-band top.", "At a charge of +1, it has 6 O at 2.40 to 2.59 Å and 2 F at 2.55 Å, where Sr had 6 O at 2.46 to 2.70 Å and 2 F at 2.57 Å. At a charge of −1, it has 6 O at 2.18 to 2.66 Å and 2 F at 2.62 to 2.73 Å, where Sr had 6 O at 2.46 to 2.70 Å and 2 F at 2.57 Å, and one O atom has moved 0.8 Å towards the defect's site. At a charge of 0 the defect has the localised electron. 33% of its orbital is on one Ga, with 40% in all on three O nearby. The Ga's 4 bonds to O, of 1.85 to 1.88 Å, lengthen by between 0.08 and 0.15 Å. The Ga moves 0.26 Å relative to those neighbours.", "The following capture's numbers are only for information, and aren't settled, since the energy of one of its two charges isn't. At a charge of 0 the defect can capture a hole from the valence-band top, which frees 4.85 eV. The atoms then move, by 3.1 amu^½ Å in mass-weighted distance, and give 1.83 eV to phonons, so the emission peaks at 3.02 eV. Of that relaxation, 0.38 eV is the correction for the cell's size, mostly for the ions' polarisation beyond it. The motion and its forces are only those within the cell. By the forces that set off that motion, the phonons' mean energy is 53 meV, and so the Huang–Rhys factor is 35. That makes the band 0.73 eV wide at half its height in the cold, and 0.83 eV at 300 K. The two states' parabolas cross 1.2 eV up, which is the classical barrier to capture without light. Any error in HSE06's gap passes into these energies.", "At a charge of 0 the electron is loosely trapped. In our tests such ones came out up to 1.1 eV deeper than in HSE06, so that charge's energy and levels aren't settled.", "These numbers aren't settled, and are only for information. The charges that came out stable are +1, 0 and −1. With the Fermi level at the valence-band top, the formation energy came out at 1.80 eV at a charge of 0. A localised carrier's energy is from an orbital of the distorted cell without it, and moves with its band edge from r²SCAN to HSE06. Counted from the valence-band top, the runs put the level (+1/0) at 4.85 eV and the level (0/−1) at 5.51 eV.", "F₂ and O₂ are taken as no richer than at 1000 K and 1 bar, and all else is at 0 K. With the Fermi level less than 3.05 eV above the valence-band top its energy is below zero, so it would form until it had pushed the Fermi level back.", "Only the nearest neighbours are listed, so longer bonds may be left out. HSE06 often makes so wide a gap too narrow, by a few tenths of an eV or, in the widest, by over 2 eV, so levels may lie further from one edge or both than is given, and one just inside the true gap may be missed. The edges' error also passes into the formation energies of charged states, and of those with a shallow or localised carrier."]}, "run_times": {"this_property": ["Our DFT code, r²SCAN single point (18 atoms, 32 k-points): 5 s on 4 vCPUs (Intel Xeon 6975P-C).", "Our DFT code, HSE06 single point with band energies (18 atoms, 3×3×3 k-mesh, bands at 1 k-point): 40 s on 16 vCPUs (AMD EPYC).", "Our DFT code, r²SCAN single point with band energies (18 atoms, 75 k-points, bands at 4 k-points): 12 s on 4 vCPUs (AMD EPYC).", "Our DFT code, r²SCAN DFPT Γ-point phonons, permittivity and Born charges with their ground state (18 atoms, 32 k-points, further k-points of its own for the field's response): 28 s on 16 vCPUs (AMD EPYC).", "pydefect, finite-size charge corrections, 16 runs: 2 to 3 s each on 4 vCPUs, summing to 34 s.", "Its runs, timed or not, include those on the perfect crystal, and any on an element, but not those behind its hull of competing phases."]}}